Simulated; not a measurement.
{"formula": "CdGeO3", "space_group": "R-3", "property": "refractive index and optical absorption", "method": {"name": "r²SCAN by independent particles, moved to HSE06's gap, without excitons, local fields, phonons or spin–orbit coupling", "program": "dft", "known_error": "In our tests on 54 crystals with direct gaps over 1.2 eV, it missed the refractive index measured below the gap by 3% on average, while Abbe numbers were about a quarter too high, and absorption near the edge was often only half the measured."}, "notes": ["The onsets share the error of HSE06's gap. In our tests on 31 oxides and halides of Zn, Cd, Ga, In, Ge, Sn or Sb, HSE06's gap was nearly always narrower than the measured one, by 0.55 eV on average.", "The remaining notes are on the crystal's structure and ground state.", "The measured crystal that matches it was made under high pressure, and may be only metastable at normal pressure.", "A real form can lie above another if it is made at high pressure or temperature. DFT can also misrank two forms, as r²SCAN puts rutile above anatase, and hcp Co above bcc.", "The gap of an oxide of Zn, Cd, In or tetravalent Sn in r²SCAN is often half the real one."], "caution": "The crystal's structure or ground state is in some doubt; see the notes after the results.", "structure": {"cell": {"a": 5.111, "c": 15.016}, "sites": [["Cd", "6c", 0, 0, 0.1336], ["Ge", "6c", 0, 0, 0.3405], ["O", "18f", 0.0103, 0.3933, 0.929]], "relaxed_in": "r²SCAN", "starting_structure": "a measured one from the Crystallography Open Database"}, "values": {"refractive_index_at_long_wavelengths": 1.97, "electronic_permittivity": 3.87, "refractive_index_at_589_nm": 2.01, "refractive_index_at_589_nm_by_polarisation": {"across c": 2.0, "along c": 2.02}, "birefringence_at_long_wavelengths": 0.013, "birefringence_at_589_nm": 0.019, "abbe_number": 31, "onset_of_direct_absorption_at_1_per_μm_eV": 3.66, "onset_above_band_gap_eV": 0.3, "onset_of_direct_absorption_at_10_per_μm_eV": 4.58, "direct_absorption_at_589_nm_per_μm": 0, "efficiency_of_an_ideal_solar_cell_0.5_μm_thick_by_direct_absorption_percent": 0.7}, "ground_state": {"method": "r²SCAN", "program": "dft", "energy_above_hull_meV_per_atom": 12, "magnetic_order": "none"}, "notes_on_the_results": {"notes": ["Every transition is moved up by 1.03 eV, which makes the least direct gap 3.52 eV, as in HSE06. The band gap in HSE06 is 3.36 eV, and without phonons nothing is absorbed between the two.", "The transition across r²SCAN's least direct gap, at Γ, is allowed: its Kane energy 2|p|²/m is 1.38 eV, as a mean over polarisations (2.1 across c and 0.00 along c). That is summed over the 2 transitions within about 0.03 eV of the lowest.", "Some polarisation reaches 1 per μm at 3.58 eV, and at 3.77 eV all of them do, a spread of 0.19 eV. By axis, it is first reached at 3.58 eV across c and 3.77 eV along c.", "Up to 11 eV, the mean ε₂, smoothed, has a peak of 3.2 at 8.3 eV.", "The remaining notes are on the crystal's structure and ground state.", "Another structure of this formula, one from the Materials Project in space group I4_1/a, lies 7 meV per atom below the crystal."]}, "run_times": {"this_property": ["HSE06 single point with band energies (10 atoms, 98 k-points, bands at 4 k-points): 17 s on 16 vCPUs (AMD EPYC).", "r²SCAN single point with independent-particle optics, 2 runs (10 atoms, 196 k-points): 8 s (1 k-point for the optics, 15 empty bands) and 1.9 min (27 empty bands) on 4 vCPUs (AMD EPYC).", "Together these used 12 vCPU-minutes."]}}